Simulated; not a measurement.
{"conductor": "TaN (WC type)", "boundary": "(11-22) twin boundary", "disorientation_deg": 104, "series": ["The resistance of grain boundaries in TaN (WC type): twins by 180° on planes through [1-100]", "The resistance of grain boundaries in TaN (WC type): twins by 180° about the boundary's normal", "The resistance of the (11-22) twin boundary in WC type conductors"], "method": "Landauer transmission at zero bias between two semi-infinite perfect crystals, from plane-wave PAW DFT in our DFT code, in r²SCAN, PBEsol, LAK (the meta-GGA of Lebeda, Aschebrock and Kümmel) and PBEsol+SOC (with spin–orbit coupling), all on one structure. The junction's potential comes from a slab of 136 atoms, with about 25 Å or more of each crystal, k-points that span 57 Å or more, Fermi–Dirac occupations at 300 K and no search for lower electronic states. Each crystal's potential comes from a bulk run of its own. The plane waves fade out smoothly around 510 eV in r²SCAN, 480 eV in PBEsol, 570 eV in LAK and 480 eV in PBEsol+SOC. The conductance per area, G, is averaged over the electrons' energies at 300 K, with the atoms at rest, and is summed over 1,288 inequivalent k-points in r²SCAN, which the program refined. With G₁ and G₂ the perfect crystals' ballistic conductances, the specific resistance is 1/G − (1/G₁ + 1/G₂)/2, a formula that takes the arriving electrons' directions to be randomised. 1 fΩ m² is 10⁻¹⁵ Ω m². In r²SCAN, PBEsol, LAK and PBEsol+SOC we left out the program's second self-consistent run, at 300 K and on refined k-points.", "structure_found_by": "The clean boundary is flat, ordered and at 0 K. 1,150 trials on interatomic potentials, ranked by the learned potential PET-MAD, proposed its forms, at the crystal's own composition. r²SCAN relaxed the best in a periodic bicrystal, whose boundaries are about 14 Å apart, and this is the lowest that ended soundly, or the simplest that ties with it. It was then set between two perfect crystals at r²SCAN's lattice, which were held at the offset of that bicrystal's grains, and r²SCAN relaxed the 21 Å between them again, in a slab with about 7 Å or more of each.", "tests": "On 15 ordered grain boundaries in 11 conductors, 25 Å of each crystal in the slab changed the resistance by at most 0.5%. Relaxing a region about 10 Å thicker around each of those boundaries changed its resistance by at most 2%. As a second code, SIESTA with TBtrans repeated 200 of our smaller ordered boundaries in PBEsol, on the same structures and by the same formula. Of those, 95 had a guest, and 183 were drawn at random. It gave no result on 2 more. Our DFT code's whole resistance differed from SIESTA's by a median 1.3%, and by at most 20%.", "lab_check": "We found no usable measurement of the resistance of a boundary or fault in such a compound. On elemental metals' clean boundaries this method missed its lab check, as in earlier studies, since real polycrystals resisted up to several times as much.", "doubts": ["Some of these results are doubtful; see the notes after them."], "results": {"r²SCAN": {"specific_resistance_fOhm_m2": 46.0, "conductance_per_fOhm_m2": 0.01256, "perfect_crystal's_ballistic_conductance_per_fOhm_m2": 0.0297, "percent_of_channels_reflected": 57.7, "program's_estimate_of_the_k_sum's_error_in_the_conductance_percent": 1.0}, "PBEsol": {"specific_resistance_fOhm_m2": 29.4, "conductance_per_fOhm_m2": 0.01828, "perfect_crystal's_ballistic_conductance_per_fOhm_m2": 0.0395, "percent_of_channels_reflected": 53.7, "program's_estimate_of_the_k_sum's_error_in_the_conductance_percent": 1.0}, "LAK": {"specific_resistance_fOhm_m2": 66.2, "conductance_per_fOhm_m2": 0.009293, "perfect_crystal's_ballistic_conductance_per_fOhm_m2": 0.0242, "percent_of_channels_reflected": 61.5, "program's_estimate_of_the_k_sum's_error_in_the_conductance_percent": 1.0}, "PBEsol+SOC": {"specific_resistance_fOhm_m2": 151, "conductance_per_fOhm_m2": 0.004708, "perfect_crystal's_ballistic_conductance_per_fOhm_m2": 0.0163, "percent_of_channels_reflected": 71.0, "program's_estimate_of_the_k_sum's_error_in_the_conductance_percent": 1.0}}, "range_across_methods_as_percent_of_their_mean": 166.1, "resistivity_that_one_such_boundary_across_a_line_every_10_nm_would_add_uOhm_cm": {"r²SCAN": 460, "PBEsol": 294, "LAK": 662, "PBEsol+SOC": 1510}, "copper_calculated_likewise": {"boundary": "Σ5 (210)[001] symmetric tilt boundary", "specific_resistance_fOhm_m2": {"r²SCAN": 0.142, "PBEsol": 0.14, "LAK": 0.146}, "this_boundary's_over_that": {"r²SCAN": 320, "PBEsol": 210, "LAK": 450}}, "the_boundary": {"about": "In r²SCAN, for the clean boundary in the periodic bicrystal. A bond joins unlike atoms within 2.78 Å. An atom is disturbed if its neighbours lie, as a root mean square, over a tenth of the shortest bond from their places in either grain.", "lattice_constants_A": [2.937, 2.937, 2.885], "energy_J_m2": 2.874, "excess_volume_A3_per_A2": 0.91, "repeat's_area_A2": 20.9, "the_boundary's_plane_is": "no mirror or glide plane", "disturbed_atoms_per_nm2": 38.2, "net_bonds_missing_per_nm2": 19.1, "shortest_distances_A": {"bicrystal": {"N–N": 2.73, "N–Ta": 2.05, "Ta–Ta": 2.81}, "bulk": {"N–N": 2.88, "N–Ta": 2.23, "Ta–Ta": 2.88}}}, "its_electrons": {"method": "r²SCAN", "percent_reflected_at_0.15_eV_below_the_Fermi_level_at_it_and_0.15_eV_above": [57, 63, 67], "least_and_most_Bader_charge_e": {"between_the_crystals": {"N": [-1.76, -1.64], "Ta": [1.54, 1.77]}, "in_the_lower_crystal": {"N": -1.66, "Ta": 1.66}}}, "structure": {"repeat_in_the_plane_A": [[5.0862, 0.0, 0.0], [0.0, 4.1164, 0.0]], "lower_crystal": {"fills_the_heights_below_A": 3.542, "vectors_A": [[0.0, -4.1164, 0.0], [5.0862, 0.0, 0.0], [-2.5431, 1.0474, 1.0289]], "atoms_A": [["Ta", 2.036, 0.993, 5.085], ["N", 2.883, 1.029, 7.143]]}, "atoms_between_A": [["N", 0.341, 2.004, 4.058], ["Ta", 4.58, 4.062, 4.057], ["N", 2.884, 3.051, 5.086], ["Ta", 2.036, 0.993, 5.086], ["N", 0.341, 4.099, 6.114], ["Ta", 4.58, 2.04, 6.115], ["N", 2.884, 1.03, 7.143], ["Ta", 2.036, 3.088, 7.145], ["N", 0.341, 2.079, 8.173], ["Ta", 4.578, 0.018, 8.173], ["N", 2.883, 3.131, 9.2], ["Ta", 2.04, 1.069, 9.2], ["Ta", 4.586, 2.109, 10.235], ["N", 0.326, 0.058, 10.237], ["Ta", 2.028, 3.184, 11.259], ["N", 2.883, 1.134, 11.282], ["N", 0.362, 2.19, 12.166], ["Ta", 4.596, 0.068, 12.32], ["N", 2.833, 3.354, 13.244], ["Ta", 1.896, 1.179, 13.312], ["Ta", 3.19, 3.237, 15.262], ["N", 2.253, 1.296, 15.329], ["Ta", 0.49, 2.126, 16.253], ["N", 4.724, 0.132, 16.408], ["N", 2.203, 3.193, 17.291], ["Ta", 3.058, 1.125, 17.314], ["N", 4.76, 2.116, 18.336], ["Ta", 0.5, 0.051, 18.338], ["N", 2.204, 1.073, 19.374], ["Ta", 3.046, 3.127, 19.373], ["N", 4.745, 0.021, 20.401], ["Ta", 0.508, 2.076, 20.4], ["N", 2.202, 3.088, 21.43], ["Ta", 3.05, 1.03, 21.429], ["N", 4.745, 2.041, 22.459], ["Ta", 0.506, 4.098, 22.459], ["N", 2.202, 0.993, 23.487], ["Ta", 3.05, 3.051, 23.488], ["N", 4.745, 4.062, 24.515], ["Ta", 0.507, 2.004, 24.517]], "upper_crystal": {"fills_the_heights_above_A": 25.031, "vectors_A": [[0.0, 4.1164, 0.0], [-5.0862, 0.0, 0.0], [2.5431, -1.0474, 1.0289]], "atoms_A": [["Ta", 3.05, 3.124, 19.372], ["N", 2.203, 3.087, 21.43]]}}, "notes_on_the_results": {"doubts": ["In r²SCAN, PBEsol, LAK and PBEsol+SOC: a crystal has few channels. ", "In PBEsol+SOC: the program warned of cutoff below recommended."]}, "run_times": ["r²SCAN relaxation between two leads, in our DFT code (68 atoms): 103 s on 32 vCPUs (AMD EPYC).", "r²SCAN transmission in our DFT code (136 atoms): 138 s on one H100.", "PBEsol transmission in our DFT code (136 atoms): 1,579 s on 32 vCPUs (AMD EPYC).", "LAK transmission in our DFT code (136 atoms): 143 s on one H100.", "PBEsol+SOC transmission in our DFT code (136 atoms): 965 s on one H100."]}